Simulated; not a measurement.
{"molecule": "Si(O)HBr", "what": "The cross section and rate for the ionisation of bromohydridooxosilicon by electrons, with its polarisability, in the gas", "formula": "HBrOSi", "about": "Each species is calculated as one molecule in vacuum, in its lowest form found. Molecules are chosen to fill series, and some have never been made.", "series": ["The ions of SiOBrX, in the gas", "The ions of Si(O)HX, in the gas"], "method": {"structure": "The lowest form found of the neutral, a singlet, from starts that the learned potential OrbMol-v2 proposed. It was relaxed in ωB97X-D3(BJ), in PySCF.", "cross_section": "The binary-encounter-Bethe (BEB) model of Kim and Rudd (Phys. Rev. A 50, 3954), a formula with no fitted constant, on the binding and kinetic energies of Hartree–Fock orbitals from PySCF 2.15.1. Those are in def2-TZVP. The level with the largest share (74%) of the orbital that ωB97X-D3(BJ)'s ion lacks is moved to ωB97M-V's vertical ionisation energy, as is any that lies above that, and the others keep Hartree–Fock's energies, which are often too deep. The rates depend strongly on those levels, so they're rougher than the peak. It's the total over all the ions that a collision gives, but leaves out excitation followed by autoionisation. Orbitals of like energies are listed together. Atoms beyond Ne have that basis uncontracted, and SBKJC core potentials, after Huo and Kim (Chem. Phys. Lett. 319, 576). Ionisation from those cores is left out.", "on_G₀W₀'s_levels": "The same sum, on ωB97X-D3(BJ)'s orbitals in that basis, with their binding energies from PySCF's G₀W₀ (density-fitted, by analytic continuation), and with no level moved. Each estimates a band of the photoelectron spectrum, without spin–orbit coupling, though beyond about 20 eV a real band often breaks up into satellites. Levels that DFT puts deeper than 40 eV only keep DFT's energies, and are marked so. A level's make-up is Löwdin's, in the free atoms' orbitals.", "dipole_and_polarisability": "ωB97M-V without its VV10 term, in PySCF, with all electrons in x2c-TZVPPall and diffuse functions. The polarisability is the electronic part alone, from the dipole in small static fields."}, "checks_against_measurements": ["On 13 measured peak cross sections of main-group molecules (etchants, CO2 and halides of Si, Ga, Ge and Sn), BEB on Hartree–Fock's levels is off by a mean of 1.54 Å² (20.6%), and it misses the limits that were set beforehand (20% in values, 50% in their differences, and 85% of those with the right sign). Its mean signed error is -9.8%, and its largest is 3.71 Å². Its differences between related molecules are 38% off, and 10 of the 11 that are clearly not zero have the right sign. On those 13, BEB on G₀W₀'s levels is off by 22.7%, and misses the limits too. On 7 more (alcohols, oxides of nitrogen and C2H2), which are too few to judge, the two are off by 12.5% and 20.6%, or 16.1% and 19.5% with a rough value for SiMe4.", "The rates, and the cross sections away from the peak, aren't checked.", "On 240 measured photoelectron bands up to 20 eV, of 50 small closed-shell molecules with no metal (matched in order), G₀W₀ is off by a mean of 0.24 eV (1.6%) and at most 1.0 eV, which passes the limit of 3% that was set beforehand. On 58 measured first bands of closed shells, many with heavy atoms, G₀W₀ is off by a mean of 0.15 eV (1.3%) and at most 0.5 eV, which passes the limit of 3% that was set beforehand. Radicals' aren't checked.", "On 16 measured polarisabilities (of hydrides, halides, three metallocenes and OsO4), ωB97M-V is off by a mean of 0.31 Å³ (3.6%), which passes the limit of 6% that was set beforehand, as do its trends. It had no case like this one, so this counts as unchecked."], "vertical_ionisation_energy_eV": {"ωB97M-V": 10.93, "PBE0-D3(BJ)": 10.82, "r²SCAN-D4": 10.8, "B2GP-PLYP-D3(BJ)": 11.04, "CCSD(T)": 11.08}, "Hartree–Fock_orbitals_[binding_eV,kinetic_eV,electrons]": [[12.3, 37.3, 2, "moved to the ionisation energy"], [12.3, 41.3, 2, "moved to the ionisation energy"], [12.6, 28.6, 2], [13.4, 28.0, 2], [14.6, 48.4, 2], [15.2, 25.2, 2], [18.9, 18.9, 2], [29.5, 13.5, 2], [34.2, 71.3, 2], [558.3, 794.6, 2]], "BEB_cross_section_Å²": {"12 eV": 0.201, "15 eV": 1.1, "20 eV": 3.06, "30 eV": 5.74, "50 eV": 7.89, "70 eV": 8.32, "100 eV": 8.05, "200 eV": 6.33, "500 eV": 3.68, "1000 eV": 2.22}, "its_peak": {"eV": 72, "Å²": 8.32}, "BEB_rate_coefficient_for_Maxwellian_electrons_m³_per_s": {"kT = 2 eV": {"value": 1.6e-16, "with_the_methods'_highest_and_lowest_ionisation_energies": [1.5e-16, 1.7e-16]}, "kT = 3 eV": {"value": 1.5e-15, "with_the_methods'_highest_and_lowest_ionisation_energies": [1.4e-15, 1.5e-15]}, "kT = 5 eV": {"value": 1.1e-14, "with_the_methods'_highest_and_lowest_ionisation_energies": [1e-14, 1.1e-14]}, "kT = 10 eV": {"value": 5.7e-14, "with_the_methods'_highest_and_lowest_ionisation_energies": [5.6e-14, 5.8e-14]}}, "on_G₀W₀'s_levels": {"G₀W₀_levels_[binding_eV,kinetic_eV,electrons,make-up]": [[11.2, 52.1, 2, "78% O 2p"], [11.6, 42.3, 2, "60% O 2p, 33% Br 4p"], [12.0, 25.5, 2, "75% Br 4p"], [12.8, 23.8, 2, "60% Br 4p"], [13.2, 49.1, 2, "63% O 2p, 22% Br 4p"], [14.4, 20.5, 2, "42% Br 4p, 25% Si 3p"], [17.7, 18.0, 2, "29% Si 3s, 25% H 1s"], [25.4, 14.6, 2, "82% Br 4s"], [29.0, 70.8, 2, "74% O 2s"], [522.1, 793.9, 2, "100% O 1s", "DFT's"]], "BEB_cross_section_Å²": {"12 eV": 0.0889, "15 eV": 1.18, "20 eV": 3.3, "30 eV": 6.16, "50 eV": 8.41, "70 eV": 8.82, "100 eV": 8.51, "200 eV": 6.66, "500 eV": 3.86, "1000 eV": 2.33}, "its_peak": {"eV": 71, "Å²": 8.82}, "BEB_rate_coefficient_for_Maxwellian_electrons_m³_per_s": {"kT = 2 eV": 1.5e-16, "kT = 3 eV": 1.5e-15, "kT = 5 eV": 1.1e-14, "kT = 10 eV": 6.1e-14}, "agreement": "Its first level, at 11.22 eV, is 3% above ωB97M-V's vertical ionisation energy without its spin–orbit shift. Its peak is 6% above that on Hartree–Fock's levels, and its rate at kT = 3 eV is 2% above theirs."}, "in_ωB97M-V": {"dipole_moment_D": 3.52, "mean_polarisability_Å³": 7.32}, "atoms_in_ωB97X-D3(BJ)_Å": "Si 0.000 0.000 0.000; O 1.476 0.227 0.214; H -0.983 1.013 -0.417; Br -1.036 -1.890 0.259", "run_times": ["ωB97X-D3(BJ) relaxations of a neutral species, with its vibrations, and its single points in four functionals and with spin–orbit coupling, and its ions at that structure, its Hartree–Fock orbitals and its dipole in small fields, in PySCF (4 atoms): 137 s on 4 vCPUs (AMD EPYC).", "ωB97X-D3(BJ) single points of a neutral and its cation, with the neutral's Hartree–Fock orbitals and G0W0 levels, in PySCF (4 atoms): 18 s on 4 vCPUs (AMD EPYC)."]}